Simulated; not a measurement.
{"formula": "LaAl2", "space_group": "Fd-3m", "property": "the elastic constants, and the bulk, shear and Young's moduli", "method": {"name": "small strains, starting from the crystal as relaxed in revTPSS", "program": "VASP 6.6.1", "run_in": "revTPSS", "as_run": ["VASP strained the relaxed crystal, in revTPSS."], "in_general": "The cell is strained slightly along each independent direction, its atoms are relaxed, and the elastic constants are read from the stresses, in the ground state's own method and magnetic order. The moduli are Hill's means for a dense polycrystal at 0 K. They say how a perfect crystal gives at first, and nothing of when it yields or breaks. Our DFT code, VASP or ABINIT gives the forces and stresses, and our own scripts fit the constants to them. Outside our DFT code they also relax the atoms, and they correct VASP's stress for its cutoff."}, "notes": ["VASP strained the relaxed crystal, in revTPSS."], "structure": {"origin_choice": 2, "cell": {"a": 8.078}, "sites": [["La", "8a", 0.125, 0.125, 0.125], ["Al", "16d", 0.5, 0.5, 0.5]], "relaxed_in": "revTPSS", "starting_structure": "a calculated one from the Materials Project"}, "values": {"bulk_modulus_in_GPa": 72, "shear_modulus_in_GPa": 50, "Young's_modulus_in_GPa": 121}, "notes_on_the_results": {"notes": ["Elastic constants in GPa (atoms relaxed under strains of about 2%): C₁₁ = 151, C₁₂ = 33.1, C₄₄ = 44.4.", "A polycrystal, by Hill's mean: bulk modulus 72.3 GPa, shear modulus 49.7 GPa, Young's modulus 121 GPa, Poisson's ratio 0.22."]}, "run_times": {"this_calculation": ["The learned potential PET-OMat, finite-difference Hessian to precondition DFT's relaxation, 2 runs (6 atoms): 7 to 8 s each on 4 vCPUs (Intel Xeon).", "VASP, revTPSS relaxation in a fixed cell for the elastic constants, 2 runs (6 atoms, 12×12×12 k-mesh, 3 steps): 5.8 to 10 min each on 16 vCPUs (AMD EPYC).", "Together these used 4.3 vCPU-hours."]}}